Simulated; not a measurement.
{"formula": "ZrSnS4", "space_group": "Pmn2_1", "property": "orbital make-up of the electronic states", "method": {"name": "r²SCAN+rVV10, with Löwdin's projections of the states", "program": "our DFT code", "known_error": "In our tests on 61 crystals, our DFT code and VASP agreed within 0.05 eV on a centre and 1 point on a share nine times in ten, but another choice of orbitals often changes a share by 10 to 60% of itself, and typically moves a centre by 0.1 eV, or by 0.3 for an early metal's d and 0.7 for a metal's p."}, "notes": ["Our DFT code projects the states on free atoms' orbitals, made orthogonal by Löwdin's method, and our own script averages over energy, so counts and shares are approximate.", "A shell's centre is the mean energy of the middle 80% of its filled states, over all its element's atoms, and its marks are the means around their 10% and 90% points. Its count includes its share of the bonds, so a formally empty shell has one too.", "Energies are from the valence-band top, and states are counted down to −17 eV. A shell may have gaps between its marks, so its centre is a mean and needn't be a level. Weight in a distant band can pull a mark far out, and the centre too.", "The shares of the highest filled and the lowest empty state are means over any states that are degenerate with them. Those within 0.3 eV can differ, since a flatter band nearby can outweigh that state.", "The rest of the states lies in shells that aren't named, such as most elements' outer s, or in no orbital, as between the atoms. Most metals' empty p shells aren't projected on, so their neighbours' counts and shares take in part of that weight.", "These states are calculated without spin–orbit coupling, which would split Sn 5p."], "caution": "The crystal's structure or ground state is in some doubt; see the notes after the results.", "structure": {"cell": {"a": 3.658, "b": 6.422, "c": 11.894}, "sites": [["Zr", "2a", 0, 0.0825, 0], ["Sn", "2a", 0, 0.4186, 0.4997], ["S", "2a", 0, 0.0803, 0.622], ["S", "2a", 0, 0.4213, 0.1222], ["S", "2a", 0, 0.7425, 0.8774], ["S", "2a", 0, 0.7559, 0.3775]], "relaxed_in": "r²SCAN+rVV10", "starting_structure": "a calculated one from the Open Quantum Materials Database"}, "values": {"filled_shells": {"Zr 4d": {"electrons_per_atom": 2.5, "centre_eV": null, "lower_mark_eV": null, "upper_mark_eV": -1.3}, "Sn 5s": {"electrons_per_atom": 1.2, "centre_eV": -8.0, "lower_mark_eV": -13.6, "upper_mark_eV": -5.6}, "Sn 5p": {"electrons_per_atom": 2.0, "centre_eV": null, "lower_mark_eV": null, "upper_mark_eV": -2.4}, "S 3p": {"electrons_per_atom": 4.6, "centre_eV": -2.16, "lower_mark_eV": -4.5, "upper_mark_eV": -0.7}}, "shares_within_0.3_eV_of_the_valence_band_top_percent": {"S 3p": 96, "Zr 4d": 1, "the rest": 2}, "shares_within_0.3_eV_of_the_conduction_band_bottom_percent": {"Zr 4d": 36, "S 3p": 31, "Sn 5s": 28, "Sn 5p": 1, "the rest": 4}, "shares_of_the_highest_filled_state_percent": {"S 3p": 98, "the rest": 2}, "shares_of_the_lowest_empty_state_percent": {"Zr 4d": 36, "S 3p": 31, "Sn 5s": 28, "the rest": 4}}, "ground_state": {"method": "r²SCAN+rVV10", "program": "our DFT code", "energy_above_hull_meV_per_atom": 68, "magnetic_order": "none"}, "notes_on_the_results": {"notes": ["Part of Zr 4d lies far down, among the s bands, which pull its lower mark down to −10.5 eV, and can pull its centre too, which comes out at −3.33 eV, so neither is given as a value.", "Part of Sn 5p lies far down, among the s bands, which pull its lower mark down to −12.7 eV, and can pull its centre too, which comes out at −6.14 eV, so neither is given as a value.", "The remaining notes are on the crystal's structure and ground state.", "In r²SCAN+rVV10, a gap as narrow as this crystal's is often half the real one, or less."]}, "run_times": {"this_property": ["Our DFT code, r²SCAN+rVV10 single point with density of states (12 atoms, 120 k-points, 675-point k-mesh for the density of states): 55 s on 16 vCPUs (Intel Xeon)."]}}